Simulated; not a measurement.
{"formula": "TaW5", "space_group": "C2/m", "property": "electric field gradients and quadrupole couplings", "method": {"name": "r²SCAN", "program": "dft", "known_error": "In our tests on 74 crystals, 83 quadrupole couplings of various elements lay typically 10% from the measured ones, and within 25% four times in five, though small ones can be far off."}, "notes": ["The gradients are for atoms at rest. Vzz is the tensor's principal value of largest size. A coupling is the size of eQVzz/h, for the isotope's tabulated quadrupole moment Q (Stone, IAEA, INDC(NDS)-0833, 2021). A site's number counts its element's sites in the structure's order.", "Spin–orbit coupling is left out, which can move the gradients at and beside Ta and W. In our tests it moved some heavy elements' by next to nothing, and Bi's in Bi₂Se₃ by over half.", "We haven't compared a gradient at W1, W2 and W3 with measurement, so the known error doesn't cover it."], "caution": "Some of these results are doubtful; see the notes after them.", "values": {"sites": {"Ta": {"Vzz_1e21_V_per_m2": -4.22, "asymmetry": 0.57, "Vzz_axis": "along b", "isotope": "181Ta", "quadrupole_coupling_size_MHz": 323, "highest_NQR_line_MHz": 66.9}, "W1": {"Vzz_1e21_V_per_m2": -5.4, "asymmetry": 0.18}, "W2": {"Vzz_1e21_V_per_m2": -2.74, "asymmetry": 0.76}, "W3": {"Vzz_1e21_V_per_m2": 2.01, "asymmetry": 0.9}}}, "structure": {"cell": {"a": 10.085, "b": 3.185, "c": 6.377, "beta": 108.45}, "sites": [["Ta", "2a", 0, 0, 0], ["W", "2c", 0, 0, 0.5], ["W", "4i", 0.3319, 0, 0.1685], ["W", "4i", 0.3314, 0, 0.6633]], "relaxed_in": "r²SCAN", "starting_structure": "a calculated one from the Alexandria database"}, "ground_state": {"method": "r²SCAN", "program": "dft", "energy_above_hull_meV_per_atom": 0, "magnetic_order": "none"}, "notes_on_the_results": {"notes": ["By Löwdin's projections, Ta's d orbitals hold 4.10 electrons, and dxy + dx²−y² − (dxz + dyz)/2 − dz² is −0.01, with z along the axis of Vzz. These counts move charge from anions to cations, so they compare only between sites with like neighbours, and to about 0.03 electron. A positive imbalance makes Vzz more positive, but uneven p orbitals, which aren't counted, often outweigh it.", "At W1, W2 and W3, a coarser mesh of k-points may change the gradient by up to a quarter, or by 0.04 × 10²¹ V/m² where it is small.", "Where the asymmetry is near 1, Vzz's sign and axis say little."]}, "run_times": {"this_property": ["r²SCAN single point with electric field gradients, 2 runs (6 atoms): 11 s (1,920 k-points) and 16 s (3,888 k-points) on 16 vCPUs (AMD EPYC).", "r²SCAN single point (6 atoms, 972 k-points): 27 s on 4 vCPUs (AMD EPYC).", "Together these used 9.0 vCPU-minutes."]}}